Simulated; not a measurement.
{"formula": "MoAl12", "space_group": "Im-3", "property": "relaxed structure and formation energy", "method": {"name": "r²SCAN", "program": "dft", "known_error": "On alloys and other crystals with few anions or none in our tests, it missed measured formation enthalpies by 0.05 eV per atom and volumes by 1.5% on average."}, "notes": ["A learned potential took the relaxation's first steps, and DFT finished it. No distortion of lower symmetry was looked for, except any that an order of spins or orbitals brings, so the crystal may be unstable against one.", "The hull is built from a list of measured and predicted phases of these elements, in the same method. Most of those were relaxed by a learned potential and then loosely by DFT, which in a few left the potential's cell as it was.", "In our tests the cohesive energies of 22 transition metals missed by 0.4 eV per atom on average, and a compound carries its elements' errors in proportion.", "The states at the Fermi level are averaged over about 0.1 eV.", "The formation energy is relative to bcc Mo and fcc Al.", "Our list of phases has no other structure of this formula, so none was compared."], "values": {"formation_energy_eV_per_atom": -0.108, "energy_above_hull_meV_per_atom": 15, "cohesive_energy_eV_per_atom": 3.86, "band_gap_eV": 0.0, "states_at_fermi_level_per_eV_per_atom": 0.27, "unenhanced_sommerfeld_coefficient_mJ_per_K2_per_mol_of_atoms": 0.63, "density_g_per_cm3": 3.26, "volume_Å3_per_atom": 16.46, "magnetic_order": "none", "dimensions_of_bonding": 3, "is_polar": false, "nearest_neighbours_Å": {"Mo–Al": 2.71}, "neighbours": {"Mo": "12 Al at 2.71 Å [icosahedron]", "Al": "1 Mo at 2.71 Å and 10 Al at 2.77 to 2.90 Å"}, "lowest_mixture_of_other_formulas": [{"formula": "Al", "share_of_atoms": 0.538}, {"formula": "MoAl5", "space_group": "P6_322", "share_of_atoms": 0.462, "formation_energy_eV_per_atom": -0.266, "structure_is_from": "the Materials Project"}], "energy_above_that_mixture_meV_per_atom": 15}, "measured": ["Measured: density 3.28 g/cm³ (pycnometric)."], "structure": {"cell": {"a": 7.536}, "sites": [["Mo", "2a", 0, 0, 0], ["Al", "24g", 0, 0.1867, 0.3073]], "relaxed_in": "r²SCAN", "before_relaxation": {"source": "a calculated one from the Materials Project", "space_group": "Im-3", "cell": {"a": 7.527}, "sites": [["Mo", "2a", 0, 0, 0], ["Al", "24g", 0, 0.1866, 0.3078]]}}, "notes_on_the_results": {"notes": ["The relaxed crystal is itself among the listed phases, one from the Materials Project, and the Materials Project or the COD lists a sample in its space group.", "No lower state came from starting with parallel or opposed spins."]}, "run_times": {"relaxation_and_ground_state": ["r²SCAN single point, 5 runs (13 atoms): from 2 s (6×6×6 k-mesh, light settings) to 14 s (6×6×6 k-mesh, spin-polarised, light settings) on 4 vCPUs, summing to 32 s.", "r²SCAN single point, 2 runs (26 atoms, 108 k-points, spin-polarised, light settings): 13 to 30 s each on 16 vCPUs (AMD EPYC).", "r²SCAN relaxation (13 atoms, 6×6×6 k-mesh, 4 steps): 6 s on 16 vCPUs (AMD EPYC).", "r²SCAN single point with band energies (13 atoms, 6×6×6 k-mesh, bands at 64 k-points): 3 s on 16 vCPUs (AMD EPYC).", "Together these used 16 vCPU-minutes."]}}